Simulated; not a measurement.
{"material": "amorphous SiO₂/largely crystalline HfO₂ with an oxide layer of 75% Sn and 25% C", "family": "dipole layers between amorphous silica and largely crystalline hafnia", "design": {"dopant": "C", "codopant": "Sn", "share": 75}, "added_cations_1e14_per_cm2": {"C": 1.81, "Sn": 5.44}, "method": "Learned potentials made this structure. NEP89 quenched the two films, and PET-MAD relaxed them, and then, with every mass set to 25 u, melted the middle of the stack at 5000 K, held it at 3200 K for 4.5 ps, cooled it to 1400 K in 9 ps and then to 100 K, and relaxed it. r²SCAN at 500 eV (PAW, Γ point, dipole correction) then relaxed it for up to 12 steps, towards 0.12 eV/Å. Atoms tagged 0 stayed where the potentials put them, and those tagged 2 moved as one body. The undoped stacks' and crystalline oxides' values were calculated beforehand in the DFT code, with the same PAW files. A threshold shift is the vacuum step of a blank, which is the same stack with a layer of HfO₂, less this stack's. In trials with C alone, no chain of bonds joined the silica to the hafnia in 12 of 16 cells. The shift of such a cell is that of two separate faces with the oxide between them, and not of a bonded gate stack. About half of the carbon was free CO₂.", "check_against_measurements": "This method missed its check: for six elements, differences between mean shifts were 0.32 V off, where 0.25 was allowed and predicting no change gives 0.44. That supports a large change's direction, and not its size. The other quantities are unchecked. No measured shift was compared for C. No measured shift was compared for Sn.", "limits": "There is no silicon channel, gate metal or fixed charge, and the layer was put at the interface by hand. The potentials have no explicit long-range electrostatics. PET-MAD's energies favour large dipoles more than r²SCAN's do, so it probably exaggerates differences between layers. The slab's free faces can set its gap. The melt's height is fixed by an assumed volume for each oxide, which the added thickness mostly repeats.", "note": "This is one small glass. Its step scatters from glass to glass by 0.6 to 1.2 V, depending on the layer, so only the mean of many is a prediction. A state's shares are as the DFT code divides it among the atoms, and another division would give other shares.", "zero_of_the_shifts": "The blank only adds HfO₂ to HfO₂, which should shift nothing, yet its vacuum step lies 0.26 ± 0.05 V from that of the stack with no layer, for an unknown cause. So the zero of these shifts is unsure by about that much, and those from the blank were mostly more negative than the measured ones. This layer's mean shift is negative from the blank and positive from the stack with no layer, so the calculation doesn't show which way it moves a threshold.", "threshold_shift_of_all_cells_V": {"mean": -0.036, "standard_error": 0.083, "cells": 109, "mean_from_the_stack_with_no_layer": 0.243}, "r2SCAN": {"vacuum_step_hafnia_less_silica_eV": -2.391, "slab_gap_eV": 3.308, "highest_filled_state_shares": {"O": 0.96, "Si": 0.03, "Hf": 0.0, "Sn": 0.01, "C": 0.0}, "lowest_empty_state_shares": {"O": 0.61, "Si": 0.0, "Hf": 0.09, "Sn": 0.3, "C": 0.01}, "threshold_shift_V": 0.803, "largest_force_left_eV_per_angstrom": 0.067, "dopants": {"C": {"effective_coordination_number": 2.99, "oxygen_bond_angstrom": 1.281, "share_of_its_oxygens_on_Si": 0.0, "share_of_its_oxygens_on_Hf": 0.5}, "Sn": {"effective_coordination_number": 4.93, "oxygen_bond_angstrom": 2.013, "share_of_its_oxygens_on_Si": 0.23, "share_of_its_oxygens_on_Hf": 0.65}}, "Si_O_Si_bridges": 45, "oxygens_on_one_Si": 6, "O_O_bonds": 0}, "structure_from_the_learned_potentials": {"cell_angstrom": [10.5, 10.5, 30.0], "elements": "O Si O O Si O O O O O O O Si Si O O Si Si O O Si O O O O O O Si Si O Si Si O Si Si Si O Si O O O Si Si O O O O O Si Si O O Si Si O O O O O O Si O O O O Si O O O O Si O O O O Hf O O Hf O O O O O O O Hf O O O O O O Hf O O O O Hf O O O Hf Hf O O Hf Hf O O O O O O O O Hf O Hf O Hf Hf O Hf O Hf O Hf O Hf Hf O Hf O O Hf O Hf Hf O O Hf O Hf O O Sn O Sn O Sn O O C O O Sn Sn O O O O O O C O Sn O", "tags": "111010100010011100000100100111111011000101011111000100100001010010110010122222112211112221212122112212111122211111121222122221212111212122211211111111111111111111111111", "positions_angstrom": [[3.982, 5.471, 10.699], [1.657, 8.061, 12.079], [0.001, 1.842, 10.881], [10.174, 3.996, 5.454], [4.932, 2.076, 11.47], [6.128, 1.006, 5.932], [5.947, 1.205, 10.577], [4.032, 7.667, 8.555], [0.287, 7.834, 7.77], [8.171, 8.088, 8.119], [4.014, 0.949, 12.214], [9.475, 1.37, 5.845], [5.433, 10.312, 6.826], [3.403, 4.178, 9.811], [9.71, 8.493, 10.1], [8.838, 10.376, 11.698], [9.619, 8.668, 8.52], [2.504, 10.096, 7.088], [2.319, 4.42, 5.832], [2.261, 8.677, 6.286], [0.765, 8.012, 6.225], [6.991, 6.766, 10.232], [1.303, 0.606, 6.715], [10.314, 9.224, 5.615], [8.171, 7.82, 12.219], [5.412, 8.695, 6.509], [7.575, 3.194, 5.756], [1.697, 5.027, 13.187], [7.376, 6.45, 11.777], [4.233, 2.895, 10.268], [4.111, 9.814, 12.188], [8.912, 1.346, 10.992], [9.994, 4.256, 10.108], [4.936, 7.294, 7.251], [4.295, 5.671, 12.333], [0.532, 3.378, 10.962], [6.409, 2.52, 8.058], [6.594, 1.3, 9.119], [6.242, 6.45, 7.698], [1.907, 3.752, 10.216], [8.523, 5.543, 8.678], [9.306, 8.848, 11.633], [10.264, 0.127, 6.499], [8.183, 1.248, 9.53], [5.582, 3.157, 12.474], [0.206, 8.689, 12.413], [9.122, 2.497, 18.921], [5.903, 6.094, 12.443], [9.132, 2.937, 6.162], [0.816, 5.0, 6.086], [6.099, 10.469, 8.309], [2.087, 7.942, 10.494], [6.217, 2.586, 6.433], [9.75, 4.507, 8.552], [1.478, 6.517, 12.59], [9.269, 3.171, 7.767], [0.504, 5.069, 7.684], [4.152, 6.164, 6.375], [0.719, 6.55, 5.522], [4.283, 9.306, 10.64], [3.755, 4.588, 6.605], [3.23, 4.537, 12.917], [2.544, 9.824, 8.68], [3.454, 4.271, 8.169], [8.196, 5.185, 12.341], [7.463, 6.754, 8.691], [9.377, 5.62, 15.539], [5.38, 9.331, 13.076], [3.888, 0.28, 6.685], [4.923, 3.544, 6.107], [3.242, 8.657, 9.587], [9.679, 10.195, 7.962], [0.321, 4.188, 17.103], [2.72, 2.457, 22.526], [10.495, 2.448, 22.721], [4.125, 7.698, 23.016], [2.753, 0.7, 24.477], [8.004, 0.7, 24.477], [7.986, 6.362, 16.771], [4.204, 2.566, 19.152], [10.488, 5.945, 22.725], [7.998, 4.199, 24.492], [6.649, 4.131, 20.102], [9.718, 7.528, 17.156], [8.56, 2.874, 14.598], [3.8, 0.537, 17.46], [9.372, 4.195, 23.016], [2.749, 4.197, 24.487], [0.314, 0.694, 24.536], [8.944, 5.776, 18.792], [2.712, 5.943, 22.529], [3.835, 7.667, 20.935], [7.962, 5.943, 22.531], [7.733, 5.969, 20.37], [7.971, 2.459, 22.531], [10.495, 9.443, 22.717], [9.006, 9.534, 18.985], [1.258, 7.699, 20.65], [1.462, 2.448, 24.108], [8.001, 7.696, 24.482], [9.079, 7.65, 20.797], [5.56, 7.703, 24.546], [2.433, 5.994, 20.416], [7.626, 9.526, 20.381], [3.48, 8.782, 18.751], [9.115, 4.255, 20.889], [4.125, 4.199, 23.016], [6.713, 2.451, 24.113], [5.241, 9.448, 22.724], [2.011, 7.562, 16.311], [1.334, 0.66, 20.646], [1.014, 6.098, 18.672], [3.86, 4.325, 20.874], [1.362, 4.262, 20.562], [6.078, 9.4, 18.93], [0.31, 7.696, 24.541], [0.682, 6.224, 16.536], [5.564, 0.699, 24.539], [9.376, 7.694, 23.013], [5.558, 4.199, 24.545], [2.384, 9.39, 20.416], [4.13, 0.701, 23.012], [2.749, 7.696, 24.483], [6.708, 5.948, 24.116], [5.246, 2.452, 22.723], [7.902, 2.515, 20.462], [5.238, 5.951, 22.73], [10.416, 0.746, 19.12], [2.719, 9.447, 22.528], [10.283, 7.847, 19.132], [2.867, 9.326, 16.828], [9.073, 0.738, 20.881], [1.461, 9.444, 24.108], [10.373, 0.991, 17.0], [7.971, 9.446, 22.529], [10.44, 4.137, 19.088], [0.307, 4.195, 24.542], [9.382, 0.696, 23.011], [6.711, 9.448, 24.11], [1.042, 9.473, 18.738], [3.86, 0.517, 20.74], [1.457, 5.943, 24.112], [1.169, 2.418, 18.939], [2.544, 2.47, 20.403], [0.78, 1.947, 15.187], [8.178, 2.406, 11.89], [10.161, 3.662, 15.283], [5.998, 4.063, 14.918], [5.266, 7.88, 14.404], [6.779, 7.154, 15.453], [4.946, 0.63, 18.987], [1.235, 4.948, 14.761], [5.133, 3.929, 16.944], [0.71, 0.978, 16.037], [0.679, 3.928, 12.502], [6.626, 1.008, 20.061], [5.084, 7.657, 19.273], [7.369, 3.585, 13.208], [3.891, 6.832, 13.437], [6.597, 7.675, 20.693], [7.288, 4.414, 16.727], [4.457, 8.808, 15.885], [3.826, 5.992, 18.867], [6.416, 6.288, 18.524], [6.158, 4.135, 16.165], [2.715, 9.13, 12.727], [5.024, 4.386, 18.964], [1.503, 10.496, 15.852]]}, "structure_after_r2SCAN": {"cell_angstrom": [10.5, 10.5, 30.0], "elements": "O Si O O Si O O O O O O O Si Si O O Si Si O O Si O O O O O O Si Si O Si Si O Si Si Si O Si O O O Si Si O O O O O Si Si O O Si Si O O O O O O Si O O O O Si O O O O Si O O O O Hf O O Hf O O O O O O O Hf O O O O O O Hf O O O O Hf O O O Hf Hf O O Hf Hf O O O O O O O O Hf O Hf O Hf Hf O Hf O Hf O Hf O Hf Hf O Hf O O Hf O Hf Hf O O Hf O Hf O O Sn O Sn O Sn O O C O O Sn Sn O O O O O O C O Sn O", "tags": "111010100010011100000100100111111011000101011111000100100001010010110010122222112211112221212122112212111122211111121222122221212111212122211211111111111111111111111111", "positions_angstrom": [[3.97, 5.496, 10.652], [1.628, 8.087, 12.024], [0.014, 1.834, 10.878], [10.174, 3.996, 5.454], [4.894, 2.085, 11.405], [6.128, 1.006, 5.932], [5.94, 1.194, 10.579], [4.032, 7.667, 8.555], [0.287, 7.834, 7.77], [8.171, 8.088, 8.119], [3.882, 1.014, 12.103], [9.475, 1.37, 5.845], [5.433, 10.312, 6.826], [3.401, 4.191, 9.787], [9.7, 8.496, 10.106], [8.846, 10.396, 11.704], [9.619, 8.668, 8.52], [2.504, 10.096, 7.088], [2.319, 4.42, 5.832], [2.261, 8.677, 6.286], [0.765, 8.012, 6.225], [6.967, 6.8, 10.218], [1.303, 0.606, 6.715], [10.314, 9.224, 5.615], [8.125, 7.86, 12.216], [5.412, 8.695, 6.509], [7.575, 3.194, 5.756], [1.716, 5.067, 13.103], [7.362, 6.484, 11.751], [4.267, 2.918, 10.188], [4.033, 9.893, 12.109], [8.92, 1.351, 10.977], [10.011, 4.254, 10.104], [4.936, 7.294, 7.251], [4.295, 5.709, 12.264], [0.533, 3.368, 10.957], [6.409, 2.52, 8.058], [6.594, 1.3, 9.119], [6.242, 6.45, 7.698], [1.932, 3.748, 10.269], [8.523, 5.543, 8.678], [9.284, 8.86, 11.628], [10.264, 0.127, 6.499], [8.181, 1.247, 9.529], [5.534, 3.131, 12.441], [0.173, 8.667, 12.425], [8.934, 2.768, 18.596], [5.903, 6.05, 12.4], [9.132, 2.937, 6.162], [0.816, 5.0, 6.086], [6.099, 10.469, 8.309], [2.061, 7.962, 10.454], [6.217, 2.586, 6.433], [9.75, 4.507, 8.552], [1.477, 6.525, 12.476], [9.269, 3.171, 7.767], [0.504, 5.069, 7.684], [4.152, 6.164, 6.375], [0.719, 6.55, 5.522], [4.269, 9.306, 10.613], [3.755, 4.588, 6.605], [3.251, 4.582, 12.891], [2.544, 9.824, 8.68], [3.454, 4.271, 8.169], [8.213, 5.216, 12.261], [7.463, 6.754, 8.691], [9.289, 5.825, 15.17], [5.312, 9.501, 13.027], [3.888, 0.28, 6.685], [4.923, 3.544, 6.107], [3.232, 8.654, 9.56], [9.679, 10.195, 7.962], [0.074, 4.429, 16.849], [2.498, 2.753, 22.184], [10.272, 2.745, 22.379], [3.902, 7.995, 22.674], [2.53, 0.996, 24.135], [7.782, 0.997, 24.135], [7.939, 6.534, 16.449], [4.008, 2.868, 18.808], [10.266, 6.242, 22.383], [7.776, 4.496, 24.15], [6.447, 4.408, 19.808], [9.602, 7.756, 16.812], [8.419, 3.007, 14.573], [3.567, 0.822, 17.115], [9.149, 4.492, 22.674], [2.526, 4.494, 24.144], [0.091, 0.99, 24.194], [8.765, 6.086, 18.488], [2.489, 6.239, 22.187], [3.639, 7.955, 20.599], [7.739, 6.24, 22.189], [7.522, 6.272, 20.044], [7.749, 2.756, 22.188], [10.272, 9.74, 22.375], [8.811, 9.807, 18.635], [1.057, 7.995, 20.312], [1.24, 2.744, 23.766], [7.779, 7.993, 24.14], [8.878, 7.942, 20.457], [5.337, 8.0, 24.204], [2.23, 6.283, 20.069], [7.429, 9.827, 20.026], [3.276, 9.069, 18.448], [8.905, 4.54, 20.558], [3.902, 4.496, 22.674], [6.491, 2.748, 23.771], [5.018, 9.744, 22.382], [1.878, 7.805, 15.994], [1.12, 0.944, 20.299], [0.85, 6.36, 18.368], [3.669, 4.624, 20.529], [1.174, 4.545, 20.26], [5.859, 9.699, 18.61], [0.087, 7.993, 24.199], [0.583, 6.446, 16.232], [5.342, 0.996, 24.196], [9.154, 7.991, 22.671], [5.335, 4.496, 24.203], [2.178, 9.683, 20.084], [3.908, 0.998, 22.67], [2.527, 7.993, 24.141], [6.486, 6.245, 23.774], [5.023, 2.748, 22.381], [7.699, 2.798, 20.122], [5.015, 6.248, 22.388], [10.228, 1.029, 18.759], [2.496, 9.743, 22.186], [10.094, 8.124, 18.791], [2.685, 9.562, 16.53], [8.854, 1.015, 20.542], [1.238, 9.74, 23.766], [10.26, 1.263, 16.659], [7.748, 9.743, 22.187], [10.24, 4.412, 18.802], [0.084, 4.492, 24.2], [9.159, 0.992, 22.669], [6.489, 9.745, 23.768], [0.857, 9.751, 18.382], [3.657, 0.815, 20.388], [1.235, 6.24, 23.77], [0.983, 2.708, 18.616], [2.35, 2.759, 20.058], [0.73, 2.181, 14.867], [8.209, 2.436, 11.868], [10.076, 3.854, 14.999], [5.949, 4.319, 14.698], [5.14, 8.037, 14.292], [6.695, 7.325, 15.217], [4.736, 0.934, 18.625], [1.246, 5.079, 14.668], [4.964, 4.254, 16.66], [0.598, 1.204, 15.691], [0.654, 3.95, 12.505], [6.428, 1.307, 19.676], [4.887, 7.946, 18.929], [7.31, 3.646, 13.085], [3.87, 6.928, 13.287], [6.396, 7.988, 20.361], [7.153, 4.62, 16.575], [4.372, 8.918, 15.821], [3.617, 6.28, 18.528], [6.197, 6.527, 18.269], [6.044, 4.393, 15.946], [2.662, 9.184, 12.68], [4.842, 4.697, 18.654], [1.319, 10.676, 15.488]]}, "run_times": ["melt and quench of 2 cells with the learned potential PET-MAD, 64 runs (168 atoms): 2,251 to 5,944 s each on 4 vCPUs (AMD EPYC, Intel Xeon).", "r²SCAN relaxation, 119 runs (168 atoms): 182 to 920 s each on 16 vCPUs (AMD EPYC, Intel Xeon).", "HSE06 single point, 4 runs (168 atoms): 528 to 928 s each on 16 vCPUs (AMD EPYC, Intel Xeon)."]}